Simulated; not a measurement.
{"formula": "Sc4Bi2SbTe", "space_group": "P2/m", "property": "Mössbauer parameters", "of": {"nucleus": "121Sb"}, "method": {"name": "r²SCAN+rVV10", "program": "dft", "known_error": "In our tests its isomer shifts missed 16 measured ones by 0.5 mm/s on average, and its quadrupole couplings missed 83 measured ones of various elements, three of them Sb's, by 10% in the median."}, "notes": ["The parameters are for atoms at rest. Velocities are for the γ ray of 37.13 keV. The coupling is eQVzz, for the ground level's tabulated quadrupole moment Q of −543 mb (Stone, IAEA, INDC(NDS)-0833, 2021).", "The isomer shift is against InSb, from the density at the nucleus by a straight line that is fitted to the measured shifts of 16 sites. In our tests that line put InSb itself at +0.47 mm/s, and not at zero. How well it ranks similar crystals hasn't been tested.", "Spin–orbit coupling is left out, which can move the gradients at and beside Bi, Sb and Te. In our tests it moved some heavy elements' by next to nothing, and Bi's in Bi₂Se₃ by over half."], "caution": "Some of these results are doubtful; see the notes after them.", "values": {"sites": {"Sb": {"isomer_shift_mm_per_s": 1.5, "quadrupole_coupling_mm_per_s": -0.26, "Vzz_1e21_V_per_m2": 0.6, "asymmetry": 0.77, "Vzz_axis": "at 31° to its shortest bond (to Sc)"}}}, "structure": {"cell": {"a": 7.246, "b": 4.185, "c": 7.254, "beta": 109.44}, "sites": [["Sc", "2m", 0.2443, 0, 0.7457], ["Sc", "2n", 0.2453, 0.5, 0.2506], ["Bi", "1a", 0, 0, 0], ["Bi", "1e", 0.5, 0.5, 0], ["Sb", "1f", 0, 0.5, 0.5], ["Te", "1g", 0.5, 0, 0.5]], "relaxed_in": "r²SCAN+rVV10", "starting_structure": "a calculated one from the Alexandria database"}, "ground_state": {"method": "r²SCAN+rVV10", "program": "dft", "energy_above_hull_meV_per_atom": 18, "magnetic_order": "none"}, "notes_on_the_results": {"notes": ["At Sb, a coarser mesh of k-points changes the quadrupole coupling by 0.04 mm/s.", "By Löwdin's projections, Sb's valence shell holds 1.60 s and 4.13 p electrons, of which the p orbital along the axis of Vzz holds 1.39 electrons, and the two across it 1.37 each on average. These counts move charge from anions to cations, so they compare only between sites with like neighbours, and to about 0.03 electron. In our tests an imbalance of under 0.2 electron followed the gradient poorly. In a few test crystals an s electron was worth about −19 mm/s of shift, and a p electron +1."]}, "run_times": {"this_property": ["r²SCAN+rVV10 single point with electric field gradients, 2 runs (8 atoms): 25 s (972 k-points) and 38 s (1,920 k-points) on 16 vCPUs (AMD EPYC).", "r²SCAN+rVV10 single point (8 atoms, 420 k-points): 15 s on 16 vCPUs (AMD EPYC).", "Together these used 21 vCPU-minutes."]}}